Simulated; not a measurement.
{"formula": "AgTeSeO6", "space_group": "P-31c", "property": "band gap", "method": {"name": "HSE06, without phonons or spin–orbit coupling", "program": "dft", "known_error": "In our tests HSE06 left no gap in two magnets that are measured to have one of about 1 eV or more."}, "notes": ["The calculation keeps the crystal's symmetry, so it could miss a gap that needs orbitals or charges to order, or atoms to pair.", "The remaining notes are on the crystal's structure and ground state.", "Without a U, r²SCAN can turn an insulating oxide or halide with moments into a metal.", "r²SCAN can give a metal moments that are too large, or that the real one lacks, and can choose the wrong order."], "caution": "Some of these results are doubtful; see the notes after them.", "structure": {"cell": {"a": 5.171, "c": 10.255}, "sites": [["Ag", "2b", 0, 0, 0], ["Te", "2c", "1/3", "2/3", 0.25], ["Se", "2d", "2/3", "1/3", 0.25], ["O", "12i", 0.0007, 0.3751, 0.1447]], "relaxed_in": "r²SCAN", "starting_structure": "a calculated one from the Alexandria database"}, "values": {"band_gap_eV": 0.0, "sizes_of_the_largest_moments_within_atomic_spheres_μB": {"Se": 0.12, "O": 0.12}}, "ground_state": {"method": "r²SCAN", "program": "dft", "energy_above_hull_meV_per_atom": 166, "band_gap_eV": 0.0, "band_gap_with_spin_orbit_eV": 0.0, "magnetic_order": "ferromagnetic", "kind_of_order_is_decided_in_this_method": false}, "notes_on_the_results": {"notes": ["It isn't counted as a half-metal in HSE06: the majority spin has a gap of 2.88 eV, but the Fermi level lies at or beyond its lower edge.", "HSE06's run for the gap ends with other moments than the ground state's: the net moment per formula unit goes from 0.56 to 0.99 μB.", "The remaining notes are on the crystal's structure and ground state.", "The magnetic order is undecided, since a rougher run with opposed spins, which are slight within the atomic spheres, ended near or below parallel spins and wasn't followed up."]}, "run_times": {"this_property": ["HSE06 single point with band energies (18 atoms, 75 k-points, bands at 9 k-points, spin-polarised): 1.9 min on 16 vCPUs (AMD EPYC).", "PBEsol+U single point (18 atoms, 12 k-points, spin-polarised): 6 s on 4 vCPUs (AMD EPYC).", "HSE06 single point (18 atoms, 75 k-points, spin-polarised): 57 s on 16 vCPUs (AMD EPYC).", "Together these used 46 vCPU-minutes."]}}